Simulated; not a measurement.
{"material": "amorphous Ge₀.₉Si₀.₁O₁.₇₁N₀.₁₉ on GaN", "family": "amorphous insulators on GaN and silicon carbide", "design": {"channel": "GaN", "host": "Ge", "guest": "Si", "share": 0.1, "nitrogen": 0.1}, "what": "band alignment of amorphous Ge₀.₉Si₀.₁O₁.₇₁N₀.₁₉ on GaN(0001)", "method": "The line-up is the mean of 10 stacks in r²SCAN, and the insulator's edges are the median of 5 vibrating cells in dielectric-dependent PBE0. All were quenched with the learned potential PET-MAD. The channel's edges are HSE06's, with spin–orbit coupling. The code is our DFT code, but for the channel's lattice and spin–orbit shift and the permittivity, which are VASP's. The interfaces are abrupt, with no interlayer. A stack has a gap if r²SCAN gives it over 0.3 eV at its one k-point. The others are averaged in, and the barriers are unsound if they are the majority. The optical permittivity is from r²SCAN in VASP.", "check_against_measurements": {"summary": "Barriers for holes were compared with 18 photoemission values from three groups, mostly of simple oxides on GaN. A change of insulator within one group's values was 0.63 eV off, against 1.03 eV for predicting no change, but among the metal oxides alone it was hardly better than predicting no change. Barriers for electrons failed the same check (1.6 eV off, no better than no change), and oxynitrides, the interface's own dipole and the other properties are unchecked.", "properties": {"barrier for holes": {"bar": "missed, with an error in a change of 0.63 eV, where 0.5 was allowed and predicting no change gives 1.03", "least_change_taken_as_resolved": "0.65 eV"}}, "failed": {"barrier for electrons": "an error in a change of 1.63 eV, against a bar of 0.50 and 1.60 for predicting no change"}}, "known_limit": "Against 12 measured cases on GaN and SiC, ten of this method's conduction edges were within about 0.8 eV, as often high as low. MgO's was about 3 eV too low, and that of an oxide of Al and Ti 1.5 eV too high. So a change in the barrier for electrons between insulators was no better than predicting none.", "caveats": ["By our own rule, a cell is partly crystallised if its cations' strongest Bragg peak is over half a perfect crystal's. Glassy ones have 0.15 to 0.4 of it, and some lie between.", "The hybrid's gaps of these glasses can miss those of real films by about 2 eV either way. Silica's is 9.9 eV against a measured 8.9 (Afanas'ev and Stesmans, 2000), and MgO's barriers on GaN are 2.3 eV for holes and 0.1 for electrons, against a measured 1.2 and 2.8 (Supardan and colleagues, 2019)."], "percent_of_stacks_with_a_gap": 50.0, "channel_gap_ev": 3.154, "values": {"electron_barrier_ev": 1.049, "hole_barrier_ev": 1.929, "insulator_gap_ev": 6.132, "density_g_cm3": 3.584, "optical_permittivity": 2.746}, "standard_errors_of_sampling": {"electron_barrier_ev": 0.171, "hole_barrier_ev": 0.238, "insulator_gap_ev": 0.133, "density_g_cm3": 0.024, "optical_permittivity": 0.032}, "partly_crystallised_but_counted_with_the_rest": {"stacks": "0 of 10", "cells_of_the_glass": "0 of 5"}, "definitions": "The barrier for holes is the channel's valence edge less the insulator's, and that for electrons is the insulator's conduction edge less the channel's. By our own rule, the glass's valence edge passes over one filled level for every 20 anions, which in oxides usually puts it 0.2 to 0.7 eV under the highest, and with nitrogen can put it further. Its conduction edge passes over up to as many empty levels that are spread over fewer than ten atoms.", "run_times": ["r²SCAN and HSE06 on the channel's crystal in our DFT code (4 atoms): 11 s on 16 vCPUs (Intel Xeon).", "melt, quench and vibrations of the glass with PET-MAD, 6 runs (116 atoms): 1,090 to 1,237 s each on 4 vCPUs (Intel Xeon).", "r²SCAN relaxation of the glass in our DFT code, 5 runs (116 atoms): 150 to 1,879 s each on 16 vCPUs (AMD EPYC, Intel Xeon).", "levels of the glass in our DFT code, once with HSE06 and twice with dielectric-dependent PBE0, 5 runs (116 atoms): 372 to 1,579 s each on 16 vCPUs (AMD EPYC, Intel Xeon).", "r²SCAN relaxation of the glass in our DFT code, with no result: 392 s on 16 vCPUs (AMD EPYC).", "melt and quench of the insulator on the channel with PET-MAD, 10 runs (296 atoms): 644 to 1,488 s each on 16 vCPUs (AMD EPYC, Intel Xeon).", "r²SCAN relaxation of the stack in our DFT code, 10 runs (386 atoms): 300 to 1,223 s each on 16 vCPUs (AMD EPYC)."]}